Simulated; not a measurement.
{"formula": "Y4AuGa12", "space_group": "Im-3m", "property": "plasma frequency and Fermi velocity", "method": {"name": "r²SCAN", "program": "The DFT code and BoltzTraP2 26.3.1", "known_error": "In our tests on 28 metals, its plasma frequencies missed the measured ones by 13% in the median and were mostly too high, most of all in the magnets Fe and FeSn, at 1.7 and 2.6 times the measured."}, "notes": ["BoltzTraP2 interpolated the bands from 444 irreducible k-points. The sums over the Fermi surface are at 300 K, without spin–orbit coupling. The plasma frequency is Drude's, unscreened. All electrons are taken to have one mean free path λ, which isn't calculated. Correlations that make electrons heavier are left out."], "structure": {"cell": {"a": 8.626}, "sites": [["Y", "8c", 0.25, 0.25, 0.25], ["Au", "2a", 0, 0, 0], ["Ga", "12d", 0.25, 0, 0.5], ["Ga", "12e", 0.3056, 0, 0]], "relaxed_in": "r²SCAN", "starting_structure": "a calculated one from the Alexandria database"}, "values": {"plasma_frequency_eV": 4.06, "rms_fermi_velocity_1e5_m_per_s": 6.18, "resistivity_times_mean_free_path_1e-16_ohm_m2": 20.2}, "ground_state": {"method": "r²SCAN", "program": "dft", "energy_above_hull_meV_per_atom": 10, "magnetic_order": "none"}, "notes_on_the_results": {"notes": ["On their own k-mesh, these sums have 0.31 states per eV and atom at the Fermi level."]}, "run_times": {"this_property": ["r²SCAN single point with band energies (17 atoms, 6×6×6 k-mesh, bands at 20 k-points): 19 s on 4 vCPUs (AMD EPYC).", "r²SCAN single point with band energies, 8 runs (17 atoms, 6×6×6 k-mesh): from 10 s (bands at 35 k-points) to 33 s (bands at 320 k-points) on 16 vCPUs (AMD EPYC), summing to 3.3 min.", "BoltzTraP2, band interpolation and Boltzmann transport, 5 runs (17 atoms, 7 bands): from 6 s (20 irreducible k-points) to 9 s (444 irreducible k-points) on 4 vCPUs (AMD EPYC), summing to 36 s.", "Together these used 57 vCPU-minutes."]}}